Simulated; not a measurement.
{"formula": "Sc2Ti3Ga4", "space_group": "P2_1/c", "property": "orbital make-up of the electronic states", "method": {"name": "r²SCAN, with Löwdin's projections of the states", "program": "our DFT code", "known_error": "In our tests on 61 crystals, our DFT code and VASP agreed within 0.05 eV on a centre and 1 point on a share nine times in ten, but another choice of orbitals often changes a share by 10 to 60% of itself, and typically moves a centre by 0.1 eV, or by 0.3 for an early metal's d and 0.7 for a metal's p."}, "notes": ["Our DFT code projects the states on free atoms' orbitals, made orthogonal by Löwdin's method, and our own script averages over energy, so counts and shares are approximate.", "A shell's centre is the mean energy of the middle 80% of its filled states, over all its element's atoms, and its marks are the means around their 10% and 90% points. Its count includes its share of the bonds, so a formally empty shell has one too.", "Energies are from the Fermi level, and states are counted down to −17 eV. A shell may have gaps between its marks, so its centre is a mean and needn't be a level. Weight in a distant band can pull a mark far out, and the centre too.", "Densities of states are of both spins, and are converged to about 5%, except beside narrow peaks and in dips. Those at the Fermi level are averaged over about 0.1 eV, so beside a steep edge they take in its tail.", "The rest of the states lies in shells that aren't named, such as most elements' outer s, or in no orbital, as between the atoms. Most metals' empty p shells aren't projected on, so their neighbours' counts and shares take in part of that weight.", "The d shell of Sc is wide enough to take in part of the neighbours' states, so its weight in the filled states and at the Fermi level can be too high.", "The remaining notes are on the crystal's structure and ground state.", "r²SCAN can give a metal moments that are too large, or that the real one lacks, and can choose the wrong order."], "values": {"filled_shells": {"Sc 3d": {"electrons_per_atom": 1.8, "centre_eV": -1.37, "lower_mark_eV": -5.0, "upper_mark_eV": -0.2}, "Ti 3d": {"electrons_per_atom": 2.8, "centre_eV": -1.22, "lower_mark_eV": -4.0, "upper_mark_eV": -0.2}, "Ga 4s": {"electrons_per_atom": 1.2, "centre_eV": -6.43, "lower_mark_eV": -8.3, "upper_mark_eV": -3.5}, "Ga 4p": {"electrons_per_atom": 2.6, "centre_eV": -2.08, "lower_mark_eV": -5.5, "upper_mark_eV": -0.6}}, "states_at_the_fermi_level_per_eV_per_atom": 0.68, "mean_states_per_eV_per_atom_in_ranges_from_the_fermi_level": {"−1.5 to 0 eV": 0.96, "−0.3 to 0 eV": 0.75, "0 to 0.3 eV": 0.53, "0 to 1.5 eV": 0.67}, "shares_at_the_fermi_level_percent": {"Ti 3d": 53, "Sc 3d": 26, "Ga 4p": 17, "Ga 4s": 1, "the rest": 3}, "states_at_the_fermi_level_per_eV_per_atom_of_its_element": {"Sc 3d": 0.8, "Ti 3d": 1.09, "Ga 4s": 0.01, "Ga 4p": 0.26}}, "structure": {"cell": {"a": 7.068, "b": 7.055, "c": 6.826, "beta": 108.82}, "sites": [["Sc", "4e", 0.3099, 0.1703, 0.4343], ["Ti", "2a", 0, 0, 0], ["Ti", "4e", 0.2466, 0.6805, 0.2537], ["Ga", "4e", 0.0114, 0.1269, 0.6316], ["Ga", "4e", 0.4226, 0.535, 0.6418]], "relaxed_in": "r²SCAN", "starting_structure": "a calculated one from the Alexandria database"}, "ground_state": {"method": "r²SCAN", "program": "our DFT code", "energy_above_hull_meV_per_atom": 8, "magnetic_order": "ferromagnetic"}, "notes_on_the_results": {"notes": ["Within 1.5 eV of the Fermi level the density of states, per eV and atom and averaged over about 0.1 eV, is highest (1.18) at −0.95 eV. It stays above half of that from −1.78 to +0.08 eV, which reaches beyond those 1.5 eV. Within 1.5 eV of the Fermi level it is lowest (0.49) at +0.20 eV."]}, "run_times": {"this_property": ["Our DFT code, r²SCAN single point with density of states (18 atoms, 180 k-points, 10×10×10 k-mesh for the density of states, spin-polarised): 3.2 min on 16 vCPUs (AMD EPYC)."]}}